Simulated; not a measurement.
{"formula": "Cs2CoP4O12", "space_group": "P2_1/c", "property": "effective masses", "method": {"name": "r²SCAN+U without spin–orbit coupling or phonons, as the bare bands' conductivity masses, averaged over each edge's carriers at 300 K", "program": "The DFT code and BoltzTraP2 26.3.1"}, "notes": ["A carrier's mass is the harmonic mean over directions.", "The distance to the next band is the least at one k-point, among the states within 0.1 eV of the edge.", "The moments are held in their order, which a real crystal may have lost at 300 K. Another order, even of nearly the same energy, can halve or double a heavy mass.", "Values are capped at 50 mₑ. A heavier mass is only rough, and the interpolation's noise can make it far too light.", "These masses can depend strongly on the U, and with the same U two codes differed by a quarter in one of our tests. Real carriers in such a crystal may hop as small polarons, which are left out.", "Coordinates of k are in the reciprocal axes of the conventional cell.", "The remaining notes are on the crystal's structure and ground state.", "In our tests on oxides, the gap in r²SCAN with a U missed measured ones by 0.5 eV on average, and was about as often too wide as too narrow.", "r²SCAN+U can choose the wrong magnetic order, or give one to a crystal that really has none."], "caution": "Some of these results are doubtful; see the notes after them.", "values": {"electron_mass_mₑ": "over 50", "electron_masses_by_direction_mₑ": {"at 8° from a": "over 50", "at 8° from the normal to the ab plane": "over 50", "along b": "over 50"}, "electron_density_of_states_mass_mₑ": 22, "effective_density_of_conduction_states_at_300_K_per_cm3": 2.6e+21, "conduction_bottom_at": "zone-boundary point k = (0.5, 0.5, 0)", "distance_to_the_next_conduction_band_of_its_spin_eV": 0.0, "hole_mass_mₑ": "over 50", "hole_masses_by_direction_mₑ": {"along c": 22, "along b": "over 50", "normal to the bc plane": "over 50"}, "hole_density_of_states_mass_mₑ": 16, "effective_density_of_valence_states_at_300_K_per_cm3": 1.7e+21, "valence_top_at": "zone-boundary point k = (0, 0.5, 0)", "distance_to_the_next_valence_band_of_its_spin_eV": 0.0}, "structure": {"cell": {"a": 8.48, "b": 12.205, "c": 12.933, "beta": 111.06}, "sites": [["Cs", "4e", 0.0882, 0.1083, 0.3283], ["Cs", "4e", 0.2466, 0.0606, 0.0233], ["Co", "4e", 0.4579, 0.7312, 0.189], ["P", "4e", 0.1254, 0.7324, 0.9731], ["P", "4e", 0.1774, 0.1445, 0.692], ["P", "4e", 0.43, 0.7251, 0.9297], ["P", "4e", 0.4764, 0.0426, 0.6835], ["O", "4e", 0.0319, 0.1487, 0.569], ["O", "4e", 0.0727, 0.6565, 0.4271], ["O", "4e", 0.1016, 0.1129, 0.7741], ["O", "4e", 0.202, 0.7154, 0.0953], ["O", "4e", 0.2469, 0.677, 0.9152], ["O", "4e", 0.2801, 0.0418, 0.6682], ["O", "4e", 0.2828, 0.2458, 0.7084], ["O", "4e", 0.4188, 0.6996, 0.3367], ["O", "4e", 0.4224, 0.6011, 0.7123], ["O", "4e", 0.4748, 0.0711, 0.3319], ["O", "4e", 0.4727, 0.114, 0.5777], ["O", "4e", 0.4879, 0.2302, 0.9559]], "relaxed_in": "r²SCAN+U (U = 2.3 eV on Co)", "starting_structure": "a calculated one from the Materials Project"}, "ground_state": {"method": "r²SCAN+U", "program": "dft", "energy_above_hull_meV_per_atom": 0, "magnetic_order": "antiferromagnetic"}, "notes_on_the_results": {"notes": ["The conduction band comes within 0.02 eV of its bottom at the zone-boundary point k = (0, 0.5, 0) too.", "Electrons, whose edge lies at the zone-boundary point k = (0.5, 0.5, 0): 2000 mₑ at 8° from a, 6700 at 8° from the normal to the ab plane and 8300 along b, with a harmonic mean of 3900. Their band comes within 0.02 eV of that edge at the zone-boundary point k = (0, 0.5, 0), where the gap counts as direct. Their density-of-states mass, with all bands and valleys, is 22.3 mₑ. At the edge's own wavevector, the next band of its spin lies 0.01 eV higher. Among the states within 0.1 eV of the edge, that vertical distance falls to zero.", "Holes, whose edge lies at the zone-boundary point k = (0, 0.5, 0): 22.3 mₑ along c, 190 along b and 1300 normal to the bc plane, with a harmonic mean of 59. Their density-of-states mass, with all bands and valleys, is 16.4 mₑ. At the edge's own wavevector, the next band of its spin lies 0.03 eV lower. Among the states within 0.1 eV of the edge, that vertical distance falls to zero."], "on_the_method": {"known_error": "We have no test on magnets or on bands as narrow as its electrons' and holes', whose masses depend strongly on the functional and the U, and whose real carriers often hop as small polarons."}}, "run_times": {"this_property": ["r²SCAN+U single point with band energies, 7 runs (76 atoms, 45 k-points, spin-polarised): from 2.5 min (bands at 1 k-point) to 12 min (bands at 160 k-points) on 16 vCPUs (Intel Xeon), summing to 57 min.", "BoltzTraP2, band interpolation and Boltzmann transport (76 atoms, 12 bands, 140 irreducible k-points): 3 s on 4 vCPUs (Intel Xeon).", "Together these used 15 vCPU-hours."]}}